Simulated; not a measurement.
{"series": "Exchange of X in MoO2X2 with H2, in the gas", "what_changes": "the ligand X", "about": "These values are gathered from the members' own records, and the series may have further members that aren't given here. A pair of members is compared in the methods that have both. The methods disagree on it if two put it in opposite orders, each by more than any stated margin, and it's otherwise too close to tell if one is within that margin. Signs are counted likewise. A percentage is null where the mean size is within the margin. Agreement between methods doesn't show that they're right.", "quantities": [{"quantity": "the reaction's enthalpy at 298 K, in kJ/mol", "methods_and_checks": ["Single points, in Gaussian bases, on PBE0-D3(BJ) structures, with shared vibrational and spin–orbit terms. CCSD(T) is in a triple-zeta basis, with MP2's correction to quadruple zeta. A member may never have been made. The check that follows covers only the members that are marked as within it. On 30 measured exchange enthalpies (nearly all the mean, per ligand, of replacing all of a centre's halides, methyls or hydrides with HF or water), ωB97M-V is off by a mean of 5 kJ/mol (11%), and passes the marks that were set beforehand."], "members": [{"member": "MoO2F2 (X = F)", "ωB97M-V": 113.9, "PBE0-D3(BJ)": 113.4, "r²SCAN-D4": 136.3, "ωB97M(2)": 116.3, "CCSD(T)": 105.7}, {"member": "MoO2Cl2 (X = Cl)", "ωB97M-V": 112.6, "PBE0-D3(BJ)": 120.6, "r²SCAN-D4": 135.4, "ωB97M(2)": 122.6, "CCSD(T)": 115.7}, {"member": "MoO2Br2 (X = Br)", "ωB97M-V": 117.8, "PBE0-D3(BJ)": 128.3, "r²SCAN-D4": 141.3, "ωB97M(2)": 133.7, "CCSD(T)": 125.9}, {"member": "MoO2I2 (X = I)", "ωB97M-V": 115.3, "PBE0-D3(BJ)": 129.0, "r²SCAN-D4": 139.3, "ωB97M(2)": 136.6, "CCSD(T)": 128.3}, {"member": "MoO2(acac)2 (X = acac, acetylacetonato)", "ωB97M-V": 107.3, "PBE0-D3(BJ)": 99.0, "r²SCAN-D4": 124.5, "ωB97M(2)": 122.0, "CCSD(T)": 119.8}, {"member": "MoO2(Me-amd)2 (X = Me-amd, N,N'-dimethylacetamidinato)", "ωB97M-V": 61.2, "PBE0-D3(BJ)": 60.5, "r²SCAN-D4": 79.0, "ωB97M(2)": 80.9, "CCSD(T)": 80.6}, {"member": "MoO2(iPr-amd)2 (X = iPr-amd, N,N'-diisopropylacetamidinato)", "ωB97M-V": 69.9, "PBE0-D3(BJ)": 61.1, "r²SCAN-D4": 79.6, "ωB97M(2)": 89.3}, {"member": "MoO2(tBu-amd)2 (X = tBu-amd, N,N'-di-tert-butylacetamidinato)", "ωB97M-V": 37.9, "PBE0-D3(BJ)": 22.5, "r²SCAN-D4": 42.8, "ωB97M(2)": 57.8}], "agreement": {"margin": 4.0, "all methods": {"on_each_member's_sign": {"agree": 8, "disagree": 0}, "on_each_pair's_order": {"agree": 20, "disagree": 2, "too_close_to_tell": 6}}, "PBE0-D3(BJ) against ωB97M-V": {"on_each_member's_sign": {"agree": 8, "disagree": 0}, "on_each_pair's_order": {"agree": 22, "disagree": 0, "too_close_to_tell": 6}, "mean_difference": -0.187, "mean_absolute_difference_as_percent_of_the_mean_size": 9.0, "mean_absolute_difference_in_changes_between_members_as_percent_of_their_mean_size": 36.1}, "r²SCAN-D4 against ωB97M-V": {"on_each_member's_sign": {"agree": 8, "disagree": 0}, "on_each_pair's_order": {"agree": 22, "disagree": 0, "too_close_to_tell": 6}, "mean_difference": 17.8, "mean_absolute_difference_as_percent_of_the_mean_size": 19.3, "mean_absolute_difference_in_changes_between_members_as_percent_of_their_mean_size": 23.2}, "ωB97M(2) against ωB97M-V": {"on_each_member's_sign": {"agree": 8, "disagree": 0}, "on_each_pair's_order": {"agree": 21, "disagree": 1, "too_close_to_tell": 6}, "mean_difference": 15.4, "mean_absolute_difference_as_percent_of_the_mean_size": 16.8, "mean_absolute_difference_in_changes_between_members_as_percent_of_their_mean_size": 20.7}, "CCSD(T) against ωB97M-V": {"on_each_member's_sign": {"agree": 6, "disagree": 0}, "on_each_pair's_order": {"agree": 8, "disagree": 2, "too_close_to_tell": 5}, "mean_difference": 7.98, "mean_absolute_difference_as_percent_of_the_mean_size": 10.2, "mean_absolute_difference_in_changes_between_members_as_percent_of_their_mean_size": 55.8}}}, {"quantity": "the saddle point's enthalpy over the separate reactants at 298 K, in kJ/mol", "methods_and_checks": ["Single points, in Gaussian bases, on PBE0-D3(BJ) structures, with shared vibrational and spin–orbit terms. CCSD(T) is in a triple-zeta basis, with MP2's correction to quadruple zeta. A member may never have been made. The check that follows covers only the members that are marked as within it. A check on 9 measured activation energies (of β-hydride elimination from alkyls of B, Al and Ga, and of the decay of SiH4, Si2H6 and GeH4) missed its marks, as only 5 gave a saddle in PBE0. With ωB97M-V added for such saddles, 9 of the same cases give one, and ωB97M-V is off by a mean of 10 kJ/mol (6.3%), and most on Si2H6, whose saddle lies under its products. Its changes between like molecules are 83% off, and too few are clear for a verdict. Any complex of the two reactants isn't calculated here. Where a Lewis acid meets a base such as NH3 or H2O, the barrier from their complex can be higher by 100 kJ/mol or more."], "members": [{"member": "MoO2F2 (X = F)", "ωB97M-V": 159.2, "PBE0-D3(BJ)": 150.0, "r²SCAN-D4": 152.4, "ωB97M(2)": 157.6, "CCSD(T)": 157.7}, {"member": "MoO2Cl2 (X = Cl)", "ωB97M-V": 146.7, "PBE0-D3(BJ)": 137.2, "r²SCAN-D4": 144.2, "ωB97M(2)": 148.8, "CCSD(T)": 145.6}, {"member": "MoO2Br2 (X = Br)", "ωB97M-V": 148.9, "PBE0-D3(BJ)": 139.3, "r²SCAN-D4": 146.3, "ωB97M(2)": 154.7, "CCSD(T)": 149.6}, {"member": "MoO2I2 (X = I)", "note": "PBE0-D3(BJ) gave no saddle here that could be followed down to both sides, so for this barrier the structures and vibrations of the saddle and the reactants are ωB97M-V's.", "ωB97M-V": 145.9, "PBE0-D3(BJ)": 136.0, "r²SCAN-D4": 143.7, "ωB97M(2)": 155.0, "CCSD(T)": 148.6}, {"member": "MoO2(acac)2 (X = acac, acetylacetonato)", "ωB97M-V": 152.1, "PBE0-D3(BJ)": 136.2, "r²SCAN-D4": 142.7, "ωB97M(2)": 150.0, "CCSD(T)": 149.8}, {"member": "MoO2(Me-amd)2 (X = Me-amd, N,N'-dimethylacetamidinato)", "ωB97M-V": 119.2, "PBE0-D3(BJ)": 100.6, "r²SCAN-D4": 95.8, "ωB97M(2)": 115.8, "CCSD(T)": 117.8}, {"member": "MoO2(iPr-amd)2 (X = iPr-amd, N,N'-diisopropylacetamidinato)", "ωB97M-V": 145.7, "PBE0-D3(BJ)": 124.7, "r²SCAN-D4": 119.2, "ωB97M(2)": 140.7}, {"member": "MoO2(tBu-amd)2 (X = tBu-amd, N,N'-di-tert-butylacetamidinato)", "ωB97M-V": 154.7, "PBE0-D3(BJ)": 130.9, "r²SCAN-D4": 128.3, "ωB97M(2)": 149.2}], "agreement": {"margin": 4.0, "all methods": {"on_each_member's_sign": {"agree": 8, "disagree": 0}, "on_each_pair's_order": {"agree": 13, "disagree": 4, "too_close_to_tell": 11}}, "PBE0-D3(BJ) against ωB97M-V": {"on_each_member's_sign": {"agree": 8, "disagree": 0}, "on_each_pair's_order": {"agree": 15, "disagree": 3, "too_close_to_tell": 10}, "mean_difference": -14.7, "mean_absolute_difference_as_percent_of_the_mean_size": 10.0, "mean_absolute_difference_in_changes_between_members_as_percent_of_their_mean_size": 55.7}, "r²SCAN-D4 against ωB97M-V": {"on_each_member's_sign": {"agree": 8, "disagree": 0}, "on_each_pair's_order": {"agree": 15, "disagree": 3, "too_close_to_tell": 10}, "mean_difference": -12.5, "mean_absolute_difference_as_percent_of_the_mean_size": 8.5, "mean_absolute_difference_in_changes_between_members_as_percent_of_their_mean_size": 102.5}, "ωB97M(2) against ωB97M-V": {"on_each_member's_sign": {"agree": 8, "disagree": 0}, "on_each_pair's_order": {"agree": 13, "disagree": 3, "too_close_to_tell": 12}, "mean_difference": -0.075, "mean_absolute_difference_as_percent_of_the_mean_size": 3.0, "mean_absolute_difference_in_changes_between_members_as_percent_of_their_mean_size": 50.1}, "CCSD(T) against ωB97M-V": {"on_each_member's_sign": {"agree": 6, "disagree": 0}, "on_each_pair's_order": {"agree": 10, "disagree": 0, "too_close_to_tell": 5}, "mean_difference": -0.483, "mean_absolute_difference_as_percent_of_the_mean_size": 1.1, "mean_absolute_difference_in_changes_between_members_as_percent_of_their_mean_size": 14.4}}}]}